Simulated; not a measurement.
{"fragment": "CH2C(O)CHC", "formula": "C4H3O", "face": "Ni₂Al₃(10-11)", "about": "Part of a network of reactions for the thermal atomic layer deposition of Ni2Al3 on itself. The slab was cut from the crystal at rev-vdW-DF2's lattice (a = 4.023, c = 4.895 Å), and is 8.5 Å thick, with its lowest 56% of atoms held and Al outermost. In rev-vdW-DF2 it had the lowest surface energy of 27 endings of 9 low-index faces that aren't polar, each in its smallest cell, at chemical potentials midway between those of the film's equilibria with its two neighbouring solids. In rev-vdW-DF2's tests of this slab with Cl, CO and an adatom, a finer k-mesh than the energies' moved an energy of adsorption by up to 0.01 eV (0.9%), a wider cell (where the site was the same) by 0.01 eV (0.9%), and more held layers by 0.04 eV (2.9%), where the percentages are of those energies' mean size.", "method": "Plane-wave PAW DFT. rev-vdW-DF2 made the structures and vibrations, from starts that learned potentials proposed, and r²SCAN+rVV10, optB88-vdW and RPBE are single points on those structures. optB88-vdW is close kin to rev-vdW-DF2, so their agreement shows little, and RPBE has no dispersion, so it binds large fragments too weakly. A star marks what is adsorbed. Each fragment is alone in its cell on a clean face, where a film that grows is crowded and rough. Energies are electronic, with no zero-point energy unless they say so. The slab is Al60Ni30, with its lowest 50 atoms held, in a cell of 1.21 nm² by 25 Å, with a dipole correction. Its k-mesh is 2×2 shifted for structures and 3×3 for energies, which are extrapolated from a Gaussian smearing of 0.2 eV. Each energy had a search for lower electronic states. rev-vdW-DF2's also tested for a magnet, and the other methods have spin only where it found one. Free molecules and solids were relaxed in rev-vdW-DF2 too, in cells and meshes of their own, and each method has one cutoff for them and the slab. Atoms count as bonded within 1.22 times the sum of their covalent radii plus 0.1 Å, and hollows of different stacking aren't told apart. Wavenumbers are with the slab held still, so by the reduced mass the stretch of a bond to one of its atoms is too low, by up to about half where that atom is much the lighter.", "search": "The learned potential PET-MAD relaxed 112 starts, which were made by docking it at random sites. It then tried 96 changes to the lowest. Another learned potential relaxed 144 more starts. DFT relaxed 2 of the proposed structures.", "known_errors": ["Against 9 binding energies of H, O and small molecules on Ru, Rh and Ir, derived from measurements, the mean absolute error was 0.33 eV (29% of the mean size) in rev-vdW-DF2, 0.49 (43%) in r²SCAN+rVV10, 0.33 (29%) in optB88-vdW and 0.29 (25%) in RPBE. In rev-vdW-DF2, all of them were too strong. RPBE's error is mostly that of NH₃ and two alkanes, which it binds too weakly or not at all. In rev-vdW-DF2, 7 differences between them of over 0.2 eV (0.61 on average) were 25% off, and 100% had the right sign. So rev-vdW-DF2 missed our pass mark (0.2 eV and 25%, with differences under 50% off and 85% right in sign). Trends between faces are barely tested. No measured case had a halogen, a precursor or a large ligand, or was on Mo or a compound.", "A random 75 early fragments were searched again, about three times as hard and from another seed. In rev-vdW-DF2 that found a state over 0.1 eV lower (3% of a mean formation energy) in 6 of them, by at most 0.8 eV. The larger ones among them had had about 50 to 65 starts on PET-MAD, where later ones have 112."], "first_starts_that_became_something_else_on_PET-MAD": {"cyclo[C(O)CH2CCH]*": 2, "CH2CCHC* + O*": 2, "cyclo[C(CH2)(O)CCH]*": 1, "[O][C]12[CH][C]1[CH2]2*": 1}, "formation_energy_eV": {"reaction": "4 CH4(g) + H2O(g) → CH2C(O)CHC* + 7.5 H2(g)", "rev-vdW-DF2": 2.59, "r²SCAN+rVV10": 2.99, "optB88-vdW": 2.42, "RPBE": 4.11, "range": "1.69 eV, 56% of their mean size (0.57 eV without RPBE)", "signs": "agree"}, "in_rev-vdW-DF2": {"bonded": "C to 4 Al; C to 1 Al (×2); O to 2 Al", "bonds_to_the_slab_Å": {"C1–Al(s)": [2.06, 2.07, 2.12, 2.15], "C2–Al(s)": [2.2], "C5–Al(s)": [2.16], "O8–Al(s)": [1.95, 2.02]}, "own_bonds_Å": {"C1–C2": 1.5, "C2–H3": 1.1, "C2–C4": 1.42, "C4–C5": 1.46, "C5–H6": 1.1, "C5–H7": 1.1, "C4–O8": 1.37}, "bader_charge_e": -3.73, "bader_charges_e": {"C1": -2.06, "C2": -0.28, "H3": 0.03, "C4": 0.45, "C5": -0.5, "H6": 0.01, "H7": 0.02, "O8": -1.4}, "work_function_eV": {"clean": 3.87, "with_it": 3.85}, "largest_move_of_a_slab_atom_Å": 0.36, "wavenumbers_cm-1": "173 213 275 322 334 368 443 462 554 621 669 694 732 865 929 972 1033 1162 1256 1361 1422 2969 3011 3045", "poses_and_their_eV_above_it_on_the_structures_mesh": [["C to 4 Al; C to 1 Al (×2); O to 2 Al", 0.0], ["C to 4 Al; C to 1 Al (×2); O to 2 Al", 0.22]], "structure_Å": "C1 0.00 0.00 0.89; C2 0.81 -0.81 1.86; H3 1.59 -0.36 2.48; C4 0.67 -2.22 1.97; C5 1.73 -3.18 2.26; H6 1.38 -4.10 2.75; H7 2.58 -2.74 2.79; O8 -0.47 -2.75 1.44; Al(s) 1.62 -0.93 -0.18; Al(s) -1.70 1.02 0.14; Al(s) 0.87 1.64 0.00; Al(s) -1.04 -1.56 0.01; Al(s) 2.35 -3.57 0.23; Al(s) -0.44 -4.28 0.11"}, "run_times": ["a search for a fragment's poses with the learned potential PET-MAD (98 atoms): 1,010 s on 16 vCPUs (AMD EPYC).", "relaxations with a learned potential, and not DFT (98 atoms): 11 s on one shared H100.", "rev-vdW-DF2 relaxation of a slab, 3 runs (90 to 98 atoms): 31 to 143 s each on 16 vCPUs (AMD EPYC, Intel Xeon).", "rev-vdW-DF2 single point on a slab, with a search for lower electronic states, 3 runs (90 to 98 atoms): 43 to 650 s each on 16 vCPUs (AMD EPYC, Intel Xeon).", "r²SCAN+rVV10 single point on a slab, with a search for lower electronic states, 2 runs (90 to 98 atoms): 135 to 179 s each on 16 vCPUs (AMD EPYC, Intel Xeon).", "optB88-vdW single point on a slab, with a search for lower electronic states, 2 runs (90 to 98 atoms): 32 to 43 s each on 16 vCPUs (AMD EPYC).", "RPBE single point on a slab, with a search for lower electronic states, 2 runs (90 to 98 atoms): 42 to 65 s each on 16 vCPUs (AMD EPYC, Intel Xeon).", "rev-vdW-DF2 force constants of an adsorbate by finite differences in the DFT code, 2 runs (98 atoms): 324 to 1,207 s each on 16 vCPUs (AMD EPYC, Intel Xeon)."]}